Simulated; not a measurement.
{"series": "Selective deposition: a molecule's loss from a layer of BuPO₃H₂ [butylphosphonic acid] on bare Mo(110), by each co-reactant", "what_changes": "the co-reactant", "about": "These values are gathered from the members' own records, and the series may have further members that aren't given here. A pair of members is compared in the methods that have both. The methods disagree on it if two put it in opposite orders, each by more than any stated margin, and it's otherwise too close to tell if one is within that margin. Signs are counted likewise. A percentage is null where the mean size is within the margin. Agreement between methods doesn't show that they're right.", "quantities": [{"quantity": "the energy of the fastest reaction's top, from the reactants, in eV", "methods_and_checks": ["Each member is the first loss from one small, full layer, of a molecule from its better-held half (or of the nearest pairs, for a disulfide). A molecule's going back as it came is left out of the losses by heat. Which sorts were searched depends on what lies near those molecules, such as a proton of the face's, so a difference between members may be their packings' doing. A lower path, or another reaction altogether, may exist. Plane-wave PAW DFT on slabs in the DFT code. Learned potentials proposed the structures, r²SCAN+rVV10 converged them, and any other method is a single point on those. Energies have no zero-point terms. The fastest of the searched reactions is taken for each member, by transition-state theory at 250 °C and 10 Pa, so its sort can change along the series. No rate can exceed the gas's collisions with a site. A star marks what is bound to the surface, and an amorphous face is one small patch, whose sites may not be typical. A product can fall back until its by-product leaves, or until a further step uses it up, which is assumed to take a second. An H atom that splits off an arriving molecule on a metal is assumed not to return. This method's transition states missed our check against measurements: r²SCAN+rVV10 put 18 of 19, mostly of small molecules on silicon and metals, lower against the gas than experiments do, and was off by 0.38 eV on average (76% of their mean size, or 3.7 decades in a rate at 250 °C), and rev-vdW-DF2 by 0.30 eV (59%). A second check judged r²SCAN+rVV10's mean errors by pass marks that we fixed beforehand. Its measurements are mostly of small molecules, and its desorptions mostly of weakly bound ones, near 200 K. The 55 free-energy barriers to desorption from metals were 22% off, mostly too high, which passes, but is no better than guessing one value for all (rev-vdW-DF2 was 30% off, mostly too low, and misses). Without Au and Ag r²SCAN+rVV10's error is 32%, which would miss. The 31 on bare oxides and graphite were 18% off, which passes (rev-vdW-DF2 was 29% off, and misses). The 20 prefactors of desorption were 1.5 decades off, mostly too high, which only just passes, but is no better than guessing one value for all. The 16 free-energy barriers to a first reaction on metals were 26% off, mostly too low, which misses (rev-vdW-DF2 was 26% off, mostly too low, and misses). The 14 free-energy barriers to a layer's decomposition on metals were 51% off, mostly too high, which misses, and is no better than guessing one value for all (rev-vdW-DF2 was 50% off, and misses). The worst was four times too high, in a perfect layer that left its fragments no free site, and 3 more layers gave no value. The 10 chances that a precursor reacts at a collision were 4.2 decades off, too high in 8, which misses, and is no better than guessing one value for all (rev-vdW-DF2 was 4.0 decades off, too high in 8, and misses). About half of those references are our estimates from the dose that saturates a face, whereas the calculation is for its best site. The 12 chances that H₂ or CH₄ reacts at a collision with a metal were 1.6 decades off, too high in 12, which passes (rev-vdW-DF2 was 1.0 decades off, too high in 10, and passes). The 43 full layers' densities were 27% off, which misses. On metals the outcome was right for 42 of 43 molecules that react on heating, and 18 of 27 that leave whole, which misses. Another 5 of its slowest cases hadn't ended. No rate was checked for a precursor of Mo, Ru or Hf, on a native oxide, or for any precursor on a layer. These are calculated steps on ideal slabs, and no forecast of whether or where a film grows, even where the methods agree. A rule that we built on such steps called 22 of 50 published cases of selective deposition rightly (44%), where always saying “no selectivity” gets 25."], "members": [{"member": "H₂ [hydrogen]", "note": "C₄H₁₀O₃P* + H₂ → BuPO₃H₂ + H*. Another proposed path, which might be lower, came to nothing in DFT. A stretch of its way has no located saddle, and a higher one may lie there. Its cell is the wider one. The layer is crowded, in that its weakest molecule gains 1.9 eV less than a lone one in r²SCAN+rVV10. Any one molecule's loss can relieve that, so a fast loss may only thin the layer.", "r²SCAN+rVV10": 1.08, "rev-vdW-DF2": 1.14, "optB88-vdW": 1.25}, {"member": "H₂O [water]", "note": "C₄H₁₀O₃P* + H₂O → BuPO₃H₂ + OH*. A stretch of its way has no located saddle, and a higher one may lie there. In r²SCAN+rVV10 its products lie 0.31 eV above that top, which can matter more to its rate. Its cell is the wider one. The face has rearranged under the bound molecule, in that 1 of its Mo–O bonds parted. The binding includes that, and no barrier to it was searched for. The layer is crowded, in that its weakest molecule gains 1.9 eV less than a lone one in r²SCAN+rVV10. Any one molecule's loss can relieve that, so a fast loss may only thin the layer. ", "r²SCAN+rVV10": 0.54, "rev-vdW-DF2": 0.67, "optB88-vdW": 0.65}], "agreement": {"margin": 0.03, "all methods": {"on_each_member's_sign": {"agree": 2, "disagree": 0}, "on_each_pair's_order": {"agree": 1, "disagree": 0}}, "rev-vdW-DF2 against r²SCAN+rVV10": {"on_each_member's_sign": {"agree": 2, "disagree": 0}, "on_each_pair's_order": {"agree": 1, "disagree": 0}, "mean_difference": 0.095, "mean_absolute_difference_as_percent_of_the_mean_size": 11.7, "mean_absolute_difference_in_changes_between_members_as_percent_of_their_mean_size": 13.0}, "optB88-vdW against r²SCAN+rVV10": {"on_each_member's_sign": {"agree": 2, "disagree": 0}, "on_each_pair's_order": {"agree": 1, "disagree": 0}, "mean_difference": 0.14, "mean_absolute_difference_as_percent_of_the_mean_size": 17.3, "mean_absolute_difference_in_changes_between_members_as_percent_of_their_mean_size": 11.1}}}, {"quantity": "the fastest reaction's effective free-energy barrier G at 250 °C and 10 Pa, in eV, such that its rate for a site is (kT/h) exp(−G/kT)", "methods_and_checks": ["Each member is the first loss from one small, full layer, of a molecule from its better-held half (or of the nearest pairs, for a disulfide). A molecule's going back as it came is left out of the losses by heat. Which sorts were searched depends on what lies near those molecules, such as a proton of the face's, so a difference between members may be their packings' doing. A lower path, or another reaction altogether, may exist. Plane-wave PAW DFT on slabs in the DFT code. Learned potentials proposed the structures, r²SCAN+rVV10 converged them, and any other method is a single point on those. Energies have no zero-point terms. The fastest of the searched reactions is taken for each member, by transition-state theory at 250 °C and 10 Pa, so its sort can change along the series. No rate can exceed the gas's collisions with a site. A star marks what is bound to the surface, and an amorphous face is one small patch, whose sites may not be typical. A product can fall back until its by-product leaves, or until a further step uses it up, which is assumed to take a second. An H atom that splits off an arriving molecule on a metal is assumed not to return. This method's transition states missed our check against measurements: r²SCAN+rVV10 put 18 of 19, mostly of small molecules on silicon and metals, lower against the gas than experiments do, and was off by 0.38 eV on average (76% of their mean size, or 3.7 decades in a rate at 250 °C), and rev-vdW-DF2 by 0.30 eV (59%). A second check judged r²SCAN+rVV10's mean errors by pass marks that we fixed beforehand. Its measurements are mostly of small molecules, and its desorptions mostly of weakly bound ones, near 200 K. The 55 free-energy barriers to desorption from metals were 22% off, mostly too high, which passes, but is no better than guessing one value for all (rev-vdW-DF2 was 30% off, mostly too low, and misses). Without Au and Ag r²SCAN+rVV10's error is 32%, which would miss. The 31 on bare oxides and graphite were 18% off, which passes (rev-vdW-DF2 was 29% off, and misses). The 20 prefactors of desorption were 1.5 decades off, mostly too high, which only just passes, but is no better than guessing one value for all. The 16 free-energy barriers to a first reaction on metals were 26% off, mostly too low, which misses (rev-vdW-DF2 was 26% off, mostly too low, and misses). The 14 free-energy barriers to a layer's decomposition on metals were 51% off, mostly too high, which misses, and is no better than guessing one value for all (rev-vdW-DF2 was 50% off, and misses). The worst was four times too high, in a perfect layer that left its fragments no free site, and 3 more layers gave no value. The 10 chances that a precursor reacts at a collision were 4.2 decades off, too high in 8, which misses, and is no better than guessing one value for all (rev-vdW-DF2 was 4.0 decades off, too high in 8, and misses). About half of those references are our estimates from the dose that saturates a face, whereas the calculation is for its best site. The 12 chances that H₂ or CH₄ reacts at a collision with a metal were 1.6 decades off, too high in 12, which passes (rev-vdW-DF2 was 1.0 decades off, too high in 10, and passes). The 43 full layers' densities were 27% off, which misses. On metals the outcome was right for 42 of 43 molecules that react on heating, and 18 of 27 that leave whole, which misses. Another 5 of its slowest cases hadn't ended. No rate was checked for a precursor of Mo, Ru or Hf, on a native oxide, or for any precursor on a layer. These are calculated steps on ideal slabs, and no forecast of whether or where a film grows, even where the methods agree. A rule that we built on such steps called 22 of 50 published cases of selective deposition rightly (44%), where always saying “no selectivity” gets 25."], "members": [{"member": "H₂ [hydrogen]", "note": "C₄H₁₀O₃P* + H₂ → BuPO₃H₂ + H*. Another proposed path, which might be lower, came to nothing in DFT. A stretch of its way has no located saddle, and a higher one may lie there. In r²SCAN+rVV10 that rate is 10^-7.6 s⁻¹. Its cell is the wider one. The layer is crowded, in that its weakest molecule gains 1.9 eV less than a lone one in r²SCAN+rVV10. Any one molecule's loss can relieve that, so a fast loss may only thin the layer.", "r²SCAN+rVV10": 2.14, "rev-vdW-DF2": 2.21, "optB88-vdW": 2.31}, {"member": "H₂O [water]", "note": "C₄H₁₀O₃P* + H₂O → BuPO₃H₂ + OH*. A stretch of its way has no located saddle, and a higher one may lie there. In r²SCAN+rVV10 its products lie 0.31 eV above that top, which can matter more to its rate. In r²SCAN+rVV10 that rate is 10^-5.2 s⁻¹. Its cell is the wider one. The face has rearranged under the bound molecule, in that 1 of its Mo–O bonds parted. The binding includes that, and no barrier to it was searched for. The layer is crowded, in that its weakest molecule gains 1.9 eV less than a lone one in r²SCAN+rVV10. Any one molecule's loss can relieve that, so a fast loss may only thin the layer. ", "r²SCAN+rVV10": 1.89, "rev-vdW-DF2": 2.01, "optB88-vdW": 1.99}], "agreement": {"margin": 0.05, "all methods": {"on_each_member's_sign": {"agree": 2, "disagree": 0}, "on_each_pair's_order": {"agree": 1, "disagree": 0}}, "rev-vdW-DF2 against r²SCAN+rVV10": {"on_each_member's_sign": {"agree": 2, "disagree": 0}, "on_each_pair's_order": {"agree": 1, "disagree": 0}, "mean_difference": 0.095, "mean_absolute_difference_as_percent_of_the_mean_size": 4.7, "mean_absolute_difference_in_changes_between_members_as_percent_of_their_mean_size": 20.0}, "optB88-vdW against r²SCAN+rVV10": {"on_each_member's_sign": {"agree": 2, "disagree": 0}, "on_each_pair's_order": {"agree": 1, "disagree": 0}, "mean_difference": 0.135, "mean_absolute_difference_as_percent_of_the_mean_size": 6.7, "mean_absolute_difference_in_changes_between_members_as_percent_of_their_mean_size": 28.0}}}]}